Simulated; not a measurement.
{"formula": "GaSb", "space_group": "F-43m", "property": "the elastic constants, and the bulk, shear and Young's moduli", "method": {"name": "small strains, starting from the crystal as relaxed in r²SCAN+D4", "program": "our DFT code", "run_in": "r²SCAN+D4", "as_run": ["Our DFT code strained the relaxed crystal, in r²SCAN+D4."], "in_general": "The cell is strained slightly along each independent direction, its atoms are relaxed, and the elastic constants are read from the stresses, in the ground state's own method and magnetic order. The moduli are Hill's means for a dense polycrystal at 0 K. They say how a perfect crystal gives at first, and nothing of when it yields or breaks. Our DFT code, VASP or ABINIT gives the forces and stresses, and our own scripts fit the constants to them. Outside our DFT code they also relax the atoms, and they correct VASP's stress for its cutoff."}, "notes": ["Our DFT code strained the relaxed crystal, in r²SCAN+D4."], "structure": {"cell": {"a": 6.105}, "sites": [["Ga", "4a", 0, 0, 0], ["Sb", "4c", 0.25, 0.25, 0.25]], "relaxed_in": "r²SCAN+D4", "starting_structure": "a calculated one from the Materials Project"}, "values": {"bulk_modulus_in_GPa": 56, "shear_modulus_in_GPa": 35, "Young's_modulus_in_GPa": 87}, "notes_on_the_results": {"notes": ["Elastic constants in GPa (atoms relaxed under strains of about 1%): C₁₁ = 88.7, C₁₂ = 38.9, C₄₄ = 44.6.", "A polycrystal, by Hill's mean: bulk modulus 55.5 GPa, shear modulus 35.3 GPa, Young's modulus 87.3 GPa, Poisson's ratio 0.24.", "A scan of these strained cells with the program dftd4 found no sharp step in D4."]}, "run_times": {"this_calculation": ["Our DFT code, r²SCAN+D4 relaxation in a fixed cell for the elastic constants, 3 runs (2 atoms, 1,024 k-points): from 6 s (1 step) to 65 s (3 steps) on 4 vCPUs (Intel Xeon), summing to 2.2 min.", "dftd4, D4 dispersion coefficients under strain (2 atoms): 1 s on 4 vCPUs (AMD EPYC).", "Together these used 9.0 vCPU-minutes."]}}